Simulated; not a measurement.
{"formula": "MgInMoO4", "space_group": "Imma", "property": "effective masses", "method": {"name": "r²SCAN+U without spin–orbit coupling or phonons, as the bare bands' conductivity masses, averaged over each edge's carriers at 300 K", "program": "The DFT code and BoltzTraP2 26.3.1"}, "notes": ["A carrier's mass is the harmonic mean over directions.", "The distance to the next band is the least at one k-point, among the states within 0.1 eV of the edge.", "The masses are averaged over magnetic domains.", "Spin–orbit coupling on its heavy atoms can change the masses markedly.", "The moments are held in their order, which a real crystal may have lost at 300 K. Another order, even of nearly the same energy, can halve or double a heavy mass.", "These masses can depend strongly on the U, and with the same U two codes differed by a quarter in one of our tests. Real carriers in such a crystal may hop as small polarons, which are left out.", "The remaining notes are on the crystal's structure and ground state.", "The gap in r²SCAN+U may be too narrow, but a U on Mo or W can also open a gap in a crystal that is really a metal.", "r²SCAN+U can choose the wrong magnetic order, or give one to a crystal that really has none."], "caution": "Some of these results are doubtful; see the notes after them.", "structure": {"cell": {"a": 6.344, "b": 6.128, "c": 8.976}, "sites": [["Mg", "4e", 0, 0.25, 0.6245], ["In", "4c", 0.25, 0.25, 0.25], ["Mo", "4a", 0, 0, 0], ["O", "8h", 0, 0.0089, 0.2393], ["O", "8i", 0.2397, 0.25, 0.0063]], "relaxed_in": "r²SCAN+U (U = 2.7 eV on Mo)", "starting_structure": "a calculated one from the Alexandria database"}, "values": {"electron_mass_mₑ": 0.36, "electron_masses_by_direction_mₑ": {"along a": 0.35, "along c": 0.36, "along b": 0.37}, "electron_density_of_states_mass_mₑ": 0.35, "effective_density_of_conduction_states_at_300_K_per_cm3": 5.3e+18, "distance_to_the_next_conduction_band_of_its_spin_eV": 1.72, "hole_mass_mₑ": 5.5, "hole_masses_by_direction_mₑ": {"along b": 2.4, "along c": 13, "along a": 16}, "hole_density_of_states_mass_mₑ": 16, "effective_density_of_valence_states_at_300_K_per_cm3": 1.7e+21, "distance_to_the_next_valence_band_of_its_spin_eV": 0.0}, "ground_state": {"method": "r²SCAN+U", "program": "dft", "energy_above_hull_meV_per_atom": 28, "magnetic_order": "antiferromagnetic"}, "notes_on_the_results": {"notes": ["The magnetic cell is twice as large as the crystal's primitive cell. That folds the bands, so the next band can be the same one, brought from another wavevector.", "The remaining notes are on the crystal's structure and ground state.", "A U works against bonds between atoms of Mo or W, and favours moments in their place. In this crystal, atoms of Mo or W have moments, and their polyhedra share edges or faces. Not all such neighbours really bond. But if these do, their moments, their couplings and the gap may be false, and a form with shorter bonds may be more stable. An oxide may also seem much more stable than it is: of 36 with such moments, the U lowered the energy above the hull in 28, and by over 100 meV per atom in 11."], "on_the_method": {"known_error": "We have no test on magnets or on bands as narrow as its holes', whose masses depend strongly on the functional and the U, and whose real carriers often hop as small polarons."}}, "run_times": {"this_property": ["r²SCAN+U single point with band energies, 6 runs (28 atoms, 108 k-points, spin-polarised): from 16 s (bands at 1 k-point) to 2.5 min (bands at 320 k-points) on 16 vCPUs (AMD EPYC), summing to 6.2 min.", "BoltzTraP2, band interpolation and Boltzmann transport (28 atoms, 14 bands, 577 irreducible k-points): 10 s on 4 vCPUs (AMD EPYC).", "Together these used 1.7 vCPU-hours."]}}